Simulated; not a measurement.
{"formula": "Ca3Pt4Si4", "space_group": "Immm", "property": "Bader charges", "method": {"name": "r²SCAN, with Bader's analysis of the density", "program": "our DFT code", "known_error": "In our tests on over 100 crystals, our DFT code's and VASP's mean charges of an element differed by 0.01 e in the median, and by about 0.3 e at most, in perchlorates, where our DFT code's match a calculation with all the electrons."}, "notes": ["Sites are numbered by element in the order of the structure's list, and are given only where an element's atoms differ by 0.05 e or more.", "A Bader charge is not an oxidation state: in a salt it's usually smaller, and in an alloy it also counts how the atoms share the space.", "Our own script averages the atoms' charges, and gives any maximum of the density on a bond between two like atoms of a non-metal or metalloid to those atoms.", "Electrons between the atoms, as in an electride, count as an atom's unless the density has a maximum there.", "The values leave out spin–orbit coupling."], "values": {"mean_charges_e": {"Ca": 1.45, "Pt": -1.59, "Si": 0.51}, "charges_of_unlike_sites_e": {"Pt1": -1.31, "Pt2": -1.88, "Si1": -0.01, "Si2": 1.02}, "mean_basin_volumes_Å3": {"Ca": 13.2, "Pt": 26.7, "Si": 16.1}}, "structure": {"cell": {"a": 4.152, "b": 4.245, "c": 23.941}, "sites": [["Ca", "2a", 0, 0, 0], ["Ca", "4j", 0.5, 0, 0.144], ["Pt", "4i", 0, 0, 0.2467], ["Pt", "4j", 0.5, 0, 0.4018], ["Si", "4i", 0, 0, 0.4512], ["Si", "4j", 0.5, 0, 0.3033]], "relaxed_in": "r²SCAN", "starting_structure": "a calculated one from the Alexandria database"}, "ground_state": {"method": "r²SCAN", "program": "our DFT code", "energy_above_hull_meV_per_atom": 18, "magnetic_order": "none"}, "run_times": {"this_property": ["Our DFT code, r²SCAN single point with Bader charges (11 atoms, 480 k-points): 14 s on 16 vCPUs (AMD EPYC)."]}}